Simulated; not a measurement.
{"formula": "C19H30I2N5Rh", "space_group": "P1", "property": "effective masses", "method": {"name": "r²SCAN+rVV10 without spin–orbit coupling or phonons, as the bare bands' conductivity masses, averaged over each edge's carriers at 300 K", "program": "The DFT code and BoltzTraP2 26.3.1"}, "notes": ["A carrier's mass is the harmonic mean over directions.", "The distance to the next band is the least at one k-point, among the states within 0.1 eV of the edge.", "A density-of-states mass gives the effective density of states at 300 K, and can lie under the conductivity mass where a band isn't parabolic.", "Spin–orbit coupling on its heavy atoms can change the masses markedly.", "Values are capped at 50 mₑ. A heavier mass is only rough, and the interpolation's noise can make it far too light.", "Coordinates of k are in the reciprocal axes of the conventional cell.", "The remaining notes are on the crystal's structure and ground state.", "In a crystal of molecules, the gap in r²SCAN+rVV10 was typically 35 to 45% narrower than by G₀W₀ in our tests.", "With spin–orbit coupling a gap in r²SCAN+rVV10 is usually too narrow, so it needn't be nearer the real one than the gap without."], "caution": "Some of these results are doubtful; see the notes after them.", "structure": {"cell": {"a": 7.579, "b": 8.305, "c": 10.546, "alpha": 68.13, "beta": 72.88, "gamma": 67.1}, "sites": [["N", "1a", 0, 0, 0], ["N", "1a", 0.0235, 0.3581, 0.572], ["N", "1a", 0.3467, 0.2323, 0.8069], ["N", "1a", 0.747, 0.2341, 0.0134], ["N", "1a", 0.7888, 0.5529, 0.6629], ["H", "1a", 0.1351, 0.8313, 0.2603], ["H", "1a", 0.1565, 0.1282, 0.504], ["H", "1a", 0.1902, 0.7516, 0.9773], ["H", "1a", 0.2221, 0.1136, 0.6557], ["H", "1a", 0.2557, 0.9435, 0.8607], ["H", "1a", 0.2619, 0.6263, 0.217], ["H", "1a", 0.3265, 0.9961, 0.0587], ["H", "1a", 0.347, 0.3419, 0.3624], ["H", "1a", 0.3884, 0.6424, 0.407], ["H", "1a", 0.4453, 0.8404, 0.2945], ["H", "1a", 0.4039, 0.3375, 0.5145], ["H", "1a", 0.4785, 0.7912, 0.0211], ["H", "1a", 0.5034, 0.4591, 0.9637], ["H", "1a", 0.518, 0.0098, 0.4057], ["H", "1a", 0.5719, 0.629, 0.2575], ["H", "1a", 0.5348, 0.6934, 0.7709], ["H", "1a", 0.5371, 0.096, 0.1356], ["H", "1a", 0.5594, 0.9936, 0.5651], ["H", "1a", 0.6006, 0.4463, 0.1013], ["H", "1a", 0.6127, 0.6751, 0.5036], ["H", "1a", 0.7334, 0.7825, 0.7197], ["H", "1a", 0.7355, 0.2043, 0.2792], ["H", "1a", 0.7718, 0.082, 0.6501], ["H", "1a", 0.773, 0.6347, 0.9476], ["H", "1a", 0.7661, 0.2056, 0.4368], ["H", "1a", 0.7731, 0.9651, 0.8287], ["H", "1a", 0.7872, 0.1902, 0.7615], ["H", "1a", 0.861, -0.0004, 0.3913], ["H", "1a", 0.8666, 0.7903, 0.1189], ["H", "1a", 0.9183, 0.4257, 0.3837], ["Rh", "1a", 0.0528, 0.3828, 0.8533], ["C", "1a", 0.1992, 0.8834, 0.9688], ["C", "1a", 0.1945, 0.2032, 0.5525], ["C", "1a", 0.2772, 0.7538, 0.2137], ["C", "1a", 0.3292, 0.8614, 0.0635], ["C", "1a", 0.3741, 0.256, 0.467], ["C", "1a", 0.4294, 0.7131, 0.2982], ["C", "1a", 0.5135, 0.1722, 0.7828], ["C", "1a", 0.5473, 0.0848, 0.4594], ["C", "1a", 0.6393, 0.4266, 0.9984], ["C", "1a", 0.6865, 0.0831, 0.087], ["C", "1a", 0.6923, 0.6579, 0.7616], ["C", "1a", 0.7222, 0.0983, 0.754], ["C", "1a", 0.7377, 0.125, 0.388], ["C", "1a", 0.7451, 0.5777, 0.5379], ["C", "1a", 0.7671, 0.5435, 0.8977], ["C", "1a", 0.8464, 0.9351, 0.0787], ["C", "1a", 0.8932, 0.4545, 0.4804], ["C", "1a", 0.9392, 0.1849, 0.9605], ["C", "1a", 0.9616, 0.4215, 0.6838], ["I", "1a", 0.1155, 0.37, 0.1073], ["I", "1a", 0.1712, 0.6922, 0.7004]], "relaxed_in": "r²SCAN+rVV10", "starting_structure": "a measured one from the Crystallography Open Database"}, "values": {"electron_mass_mₑ": 18, "electron_masses_by_direction_mₑ": {"at 8° from c": 8.5, "at 19° from the normal to the bc plane": 27, "at 2° from the normal to the ac plane": "over 50"}, "electron_density_of_states_mass_mₑ": 10, "effective_density_of_conduction_states_at_300_K_per_cm3": 8.4e+20, "conduction_bottom_at": "Γ", "distance_to_the_next_conduction_band_eV": 0.29, "hole_mass_mₑ": 15, "hole_masses_by_direction_mₑ": {"at 15° from [110]": 9.3, "at 23° from [1−11]": 16, "at 9° from [1−1−1]": 30}, "hole_density_of_states_mass_mₑ": 8.4, "effective_density_of_valence_states_at_300_K_per_cm3": 6.1e+20, "valence_top_at": "zone-boundary point k = (0, 0, 0.5)", "distance_to_the_next_valence_band_eV": 0.05}, "ground_state": {"method": "r²SCAN+rVV10", "program": "dft", "energy_above_hull_meV_per_atom": 148, "magnetic_order": "none"}, "notes_on_the_results": {"notes": ["Electrons, whose edge lies at Γ: 8.49 mₑ at 8° from c, 27.3 at 19° from the normal to the bc plane and 96 at 2° from the normal to the ac plane, with a harmonic mean of 18.2. Their density-of-states mass, with all bands and valleys, is 10.4 mₑ. At the edge's own wavevector, the next band lies 0.37 eV higher. Among the states within 0.1 eV of the edge, that vertical distance falls to about 0.29 eV.", "HSE06 puts the valence top at Γ, so the holes' masses may differ from these.", "With spin–orbit coupling the conduction bottom is at a point near k = (0, 0.17, 0), so the electrons' masses may differ from these."], "on_the_method": {"known_error": "We have no test on crystals of molecules or on bands as narrow as its electrons' and holes', whose masses depend strongly on the functional, and whose real carriers often hop as small polarons."}}, "run_times": {"this_property": ["r²SCAN+rVV10 single point with band energies, 4 runs (57 atoms, 18 k-points): from 51 s to 2.6 min (both of those: bands at 320 k-points) on 16 vCPUs, summing to 6.0 min.", "BoltzTraP2, band interpolation and Boltzmann transport (57 atoms, 7 bands, 287 irreducible k-points): 4 s on 4 vCPUs (AMD EPYC).", "Together these used 97 vCPU-minutes."]}}